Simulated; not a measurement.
{"formula": "SrZnF4", "space_group": "I4_1/a", "property": "infrared spectrum", "method": {"name": "r²SCAN, from the harmonic vibrations at Γ and the Born charges", "program": "dft", "known_error": "In our tests of r²SCAN on 200 measured infrared and Raman lines of 41 crystals, half of the frequencies were within 1.6% and nine in ten within 7%, soft ones worst, but no intensity was compared with a measurement."}, "notes": ["By symmetry, the optical modes are 3Ag + 5Bg + 5Eg, seen in Raman spectra alone; 4Au + 4Eu, seen in infrared spectra alone; and 3Bu, seen in neither.", "The lines are at their harmonic, transverse frequencies. Stability away from Γ wasn't calculated. Intensities are areas, averaged over directions and for a mole of the formula as it's written. A relative one has the largest as 100, and is null where symmetry forbids the line. Brackets give the direction of the field that is absorbed. Only the main shares of the kinetic energy are given. A line with no motion named may still stretch bonds.", "The remaining notes are on the crystal's structure and ground state.", "The gap of a halide in r²SCAN is typically 25 to 35% too narrow, by our tests."], "structure": {"origin_choice": 2, "cell": {"a": 5.445, "c": 11.635}, "sites": [["Sr", "4a", 0, 0.25, 0.125], ["Zn", "4b", 0, 0.25, 0.625], ["F", "16f", 0.1638, -0.0036, 0.7103]], "relaxed_in": "r²SCAN", "starting_structure": "a measured one from the Crystallography Open Database"}, "values": {"infrared_active_lines": 8, "strongest_line_cm-1": 426, "its_intensity_km_per_mol": 413, "total_intensity_km_per_mol": 1231, "highest_polar_longitudinal_frequency_cm-1": 505, "lines": [{"frequency_cm-1": 65, "symmetry": "Bg", "relative_intensity": null, "raman_active": true, "kinetic_energy": "Zn 61%, F 28%", "motion": "shifts ZnF₄ groups"}, {"frequency_cm-1": 78, "symmetry": "Eu (⊥ c)", "relative_intensity": 36, "raman_active": false, "kinetic_energy": "F 86%", "motion": "bends ZnF₄ groups"}, {"frequency_cm-1": 99, "symmetry": "Eg", "relative_intensity": null, "raman_active": true, "kinetic_energy": "F 36%, Zn 34%, Sr 29%"}, {"frequency_cm-1": 103, "symmetry": "Au (∥ c)", "relative_intensity": 11, "raman_active": false, "kinetic_energy": "F 51%, Zn 43%", "motion": "bends ZnF₄ groups"}, {"frequency_cm-1": 125, "symmetry": "Ag", "relative_intensity": null, "raman_active": true, "kinetic_energy": "F 100%", "motion": "turns ZnF₄ groups"}, {"frequency_cm-1": 139, "symmetry": "Eg", "relative_intensity": null, "raman_active": true, "kinetic_energy": "Sr 46%, F 34%, Zn 20%"}, {"frequency_cm-1": 162, "symmetry": "Au (∥ c)", "relative_intensity": 18, "raman_active": false, "kinetic_energy": "Sr 47%, F 41%"}, {"frequency_cm-1": 164, "symmetry": "Bu", "relative_intensity": null, "raman_active": false, "kinetic_energy": "F 100%", "motion": "turns ZnF₄ groups"}, {"frequency_cm-1": 174, "symmetry": "Bg", "relative_intensity": null, "raman_active": true, "kinetic_energy": "Sr 50%, F 49%"}, {"frequency_cm-1": 180, "symmetry": "Eu (⊥ c)", "relative_intensity": 8, "raman_active": false, "kinetic_energy": "Sr 47%, Zn 37%, F 16%"}, {"frequency_cm-1": 200, "symmetry": "Eg", "relative_intensity": null, "raman_active": true, "kinetic_energy": "F 56%, Zn 26%, Sr 18%"}, {"frequency_cm-1": 212, "symmetry": "Ag", "relative_intensity": null, "raman_active": true, "kinetic_energy": "F 100%", "motion": "bends ZnF₄ groups"}, {"frequency_cm-1": 222, "symmetry": "Bg", "relative_intensity": null, "raman_active": true, "kinetic_energy": "F 48%, Sr 35%, Zn 17%"}, {"frequency_cm-1": 243, "symmetry": "Eu (⊥ c)", "relative_intensity": 57, "raman_active": false, "kinetic_energy": "F 87%", "motion": "turns ZnF₄ groups"}, {"frequency_cm-1": 271, "symmetry": "Eg", "relative_intensity": null, "raman_active": true, "kinetic_energy": "F 91%"}, {"frequency_cm-1": 279, "symmetry": "Bg", "relative_intensity": null, "raman_active": true, "kinetic_energy": "F 91%", "motion": "bends ZnF₄ groups"}, {"frequency_cm-1": 282, "symmetry": "Au (∥ c)", "relative_intensity": 43, "raman_active": false, "kinetic_energy": "F 87%", "motion": "bends ZnF₄ groups"}, {"frequency_cm-1": 325, "symmetry": "Bu", "relative_intensity": null, "raman_active": false, "kinetic_energy": "F 100%", "motion": "bends ZnF₄ groups"}, {"frequency_cm-1": 403, "symmetry": "Au (∥ c)", "relative_intensity": 25, "raman_active": false, "kinetic_energy": "F 88%", "motion": "stretches Zn–F antisymmetrically"}, {"frequency_cm-1": 421, "symmetry": "Bg", "relative_intensity": null, "raman_active": true, "kinetic_energy": "F 84%, Zn 16%", "motion": "stretches Zn–F antisymmetrically"}, {"frequency_cm-1": 426, "symmetry": "Eu (⊥ c)", "relative_intensity": 100, "raman_active": false, "kinetic_energy": "F 77%, Zn 23%", "motion": "stretches Zn–F antisymmetrically"}, {"frequency_cm-1": 446, "symmetry": "Eg", "relative_intensity": null, "raman_active": true, "kinetic_energy": "F 82%, Zn 18%", "motion": "stretches Zn–F antisymmetrically"}, {"frequency_cm-1": 469, "symmetry": "Bu", "relative_intensity": null, "raman_active": false, "kinetic_energy": "F 100%", "motion": "stretches Zn–F symmetrically"}, {"frequency_cm-1": 479, "symmetry": "Ag", "relative_intensity": null, "raman_active": true, "kinetic_energy": "F 100%", "motion": "stretches Zn–F symmetrically"}]}, "ground_state": {"method": "r²SCAN", "program": "dft", "energy_above_hull_meV_per_atom": 17, "magnetic_order": "none"}, "notes_on_the_results": {"notes": ["The Born charges, as means over directions and each element's atoms, are 2.45 for Sr, 2.09 for Zn and −1.13 for F."]}, "run_times": {"this_property": ["r²SCAN DFPT Γ-point phonons, permittivity and Born charges with their ground state (12 atoms, 75 k-points, 75-point k-mesh for the density and further k-points of its own for the field's response): 16 s on 16 vCPUs (AMD EPYC)."]}}